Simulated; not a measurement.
{"formula": "Pt7GaGe2Bi2", "space_group": "I4/mmm", "property": "electric field gradients and quadrupole couplings", "method": {"name": "r²SCAN", "program": "dft", "known_error": "These runs use's own PAW data, which differ from the ground state's."}, "notes": ["Spin–orbit coupling is left out, which can move the gradients at and beside Pt and Bi. In our tests it moved some heavy elements' by next to nothing, and Bi's in Bi₂Se₃ by over half."], "caution": "Some of these results are doubtful; see the notes after them.", "values": {"sites": {"Pt1": {"Vzz_1e21_V_per_m2": -12.6, "asymmetry": 0.0}, "Pt2": {"Vzz_1e21_V_per_m2": -27.0, "asymmetry": 0.0}, "Pt3": {"Vzz_1e21_V_per_m2": 6.5, "asymmetry": 0.78}, "Ga": {"Vzz_1e21_V_per_m2": null}, "Ge": {"Vzz_1e21_V_per_m2": -9.38, "asymmetry": 0.0, "isotope": "73Ge", "quadrupole_coupling_size_MHz": 44.5, "highest_NQR_line_MHz": 7.41}, "Bi": {"Vzz_1e21_V_per_m2": -6.09, "asymmetry": 0.0, "Vzz_axis": "along c (towards a neighbouring Pt)", "isotope": "209Bi", "quadrupole_coupling_size_MHz": 62.1, "highest_NQR_line_MHz": 10.4}}}, "structure": {"cell": {"a": 3.924, "c": 30.403}, "sites": [["Pt", "2a", 0, 0, 0], ["Pt", "4e", 0, 0, 0.1957], ["Pt", "8g", 0, 0.5, 0.0654], ["Ga", "2b", 0, 0, 0.5], ["Ge", "4e", 0, 0, 0.1158], ["Bi", "4e", 0, 0, 0.2895]], "relaxed_in": "r²SCAN", "starting_structure": "a calculated one from the Alexandria database"}, "ground_state": {"method": "r²SCAN", "program": "dft", "energy_above_hull_meV_per_atom": 87, "magnetic_order": "none"}, "notes_on_the_results": {"notes": ["The gradients are for atoms at rest. Vzz is the tensor's principal value of largest size. A coupling is the size of eQVzz/h, for the isotope's tabulated quadrupole moment Q (Stone, IAEA, INDC(NDS)-0833, 2021, and for Bi arXiv:2503.19488). A site's number counts its element's sites in the structure's order.", "In 10²¹ V/m², Vzz comes out as −0.21 (asymmetry 0.00) at Ga. That isn't given as a value, since it changes much with the k-points.", "At Bi, a coarser mesh of k-points changes the gradient by 9%.", "By Löwdin's projections in the DFT code, Bi's p orbital along the axis of Vzz holds 1.03 electrons, and the two across it 0.99 each on average. These counts move charge from anions to cations, so they compare only between sites with like neighbours, and to about 0.03 electron. In our tests an imbalance of under 0.2 electron followed the gradient poorly.", "The gradient at Pt1, Pt2 and Pt3 is what is left of large parts that cancel.", "At Pt1, Pt2, Pt3 and Ge, a coarser mesh of k-points may change the gradient by up to a quarter, or by 0.04 × 10²¹ V/m² where it is small.", "We haven't compared a gradient at Pt1, Pt2 and Pt3 with measurement, so the known error doesn't cover it."]}, "run_times": {"this_property": ["r²SCAN single point with electric field gradients (12 atoms, 1,024 k-points): 1.7 min on 4 vCPUs (Intel Xeon).", "r²SCAN single point with electric field gradients on a coarser k-mesh as a check (12 atoms, 400 k-points): 43 s on 4 vCPUs (Intel Xeon).", "r²SCAN single point (12 atoms, 400 k-points): 50 s on 4 vCPUs (Intel Xeon).", "Together these used 13 vCPU-minutes."]}}